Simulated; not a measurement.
{"formula": "RuIn3", "space_group": "P4_2/mnm", "property": "the gap and the moments in a hybrid functional", "method": {"name": "a hybrid functional, starting from the crystal as relaxed in r²SCAN", "program": "dft", "settings": {"hybrid": "B3LYP"}, "run_in": "B3LYP", "as_run": ["The DFT code calculated the crystal as relaxed in r²SCAN, with no atom moved, in B3LYP, which has 20% exact exchange at every range, with parameters fitted to molecules."], "in_general": "Bands and any moments are made self-consistent in the hybrid from the ground state's magnetic order, with atoms held and without spin–orbit coupling. The less a crystal screens, the more exact exchange it needs. In our tests against 125 nonmagnetic solids' measured gaps, HSE06 was mostly nearer where PBE0 gave under 5 eV, which averaged 0.5 too wide. PBE0 was nearer above. Beyond 6.5 eV both fell short. The DFT code gives the levels and the moments, and our own scripts find the band edges among them."}, "notes": ["The DFT code calculated the crystal as relaxed in r²SCAN, with no atom moved, in B3LYP, which has 20% exact exchange at every range, with parameters fitted to molecules."], "structure": {"cell": {"a": 7.023, "c": 7.298}, "sites": [["Ru", "4f", 0.1561, 0.1561, 0], ["In", "4c", 0, 0.5, 0], ["In", "8j", 0.3449, 0.3449, 0.2636]], "relaxed_in": "r²SCAN", "starting_structure": "a calculated one from the Materials Project"}, "values": {"band_gap_by_B3LYP_in_eV": 0.97}, "notes_on_the_results": {"notes": ["Band gap (B3LYP): 0.97 eV, indirect, from a point near k = (0.46, 0.42, 0.5) to a point near k = (0, 0, 0.4). The least direct gap is 1.40 eV, at a point near k = (0.46, 0.42, 0.5). r²SCAN's own gap is 0.39 eV, and its least direct gap is 0.77 eV. Here k is in the reciprocal axes of the conventional cell."]}, "run_times": {"this_calculation": ["B3LYP single point (16 atoms, 54 k-points): 38 s on 16 vCPUs (Intel Xeon).", "B3LYP single point with band energies (16 atoms, 54 k-points, bands at 10 k-points): 66 s on 16 vCPUs (AMD EPYC).", "Together these used 28 vCPU-minutes."]}}